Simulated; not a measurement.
{"formula": "CsLiMnI4", "space_group": "P2_1/m", "property": "Bader charges", "method": {"name": "r²SCAN+U+rVV10 (U = 1.7 eV on Mn), with Bader's analysis of the density", "program": "our DFT code", "known_error": "In our tests on over 100 crystals, our DFT code's and VASP's mean charges of an element differed by 0.01 e in the median, and by about 0.3 e at most, in perchlorates, where our DFT code's match a calculation with all the electrons."}, "notes": ["A Bader charge is not an oxidation state: in a salt it's usually smaller, and in an alloy it also counts how the atoms share the space.", "Our own script averages the atoms' charges, and gives any maximum of the density on a bond between two like atoms of a non-metal or metalloid to those atoms.", "The values leave out spin–orbit coupling.", "The remaining notes are on the crystal's structure and ground state.", "In our tests on five chlorides and bromides, the gap in r²SCAN with a U was up to 1.5 eV too narrow.", "With spin–orbit coupling a gap in r²SCAN+U+rVV10 is usually too narrow, so it needn't be nearer the real one than the gap without.", "r²SCAN+U+rVV10 can choose the wrong magnetic order, or give one to a crystal that really has none."], "structure": {"cell": {"a": 6.933, "b": 8.09, "c": 10.323, "beta": 106.59}, "sites": [["Cs", "2e", 0.2559, 0.25, 0.4272], ["Li", "2e", 0.3696, 0.25, 0.9988], ["Mn", "2e", 0.7091, 0.25, 0.8162], ["I", "2e", 0.8327, 0.25, 0.5918], ["I", "2e", 1.0006, 0.25, 0.0511], ["I", "4f", 0.4328, 0.0009, 0.7936]], "relaxed_in": "r²SCAN+U+rVV10 (U = 1.7 eV on Mn)", "starting_structure": "a calculated one from the Alexandria database"}, "values": {"mean_charges_e": {"Cs": 0.84, "Li": 0.91, "Mn": 1.15, "I": -0.72}, "mean_basin_volumes_Å3": {"Cs": 41.3, "Li": 4.4, "Mn": 16.0, "I": 53.9}}, "ground_state": {"method": "r²SCAN+U+rVV10", "program": "our DFT code", "energy_above_hull_meV_per_atom": 48, "magnetic_order": "antiferromagnetic"}, "run_times": {"this_property": ["Our DFT code, r²SCAN+U+rVV10 single point with Bader charges (14 atoms, 72 k-points, spin-polarised): 1.9 min on 16 vCPUs (Intel Xeon)."]}}